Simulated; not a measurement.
{"formula": "NbWO5", "space_group": "C2/c", "property": "magnetic ordering temperature, exchange couplings and magnons", "method": {"name": "r²SCAN+U (U = 3 eV on W) fit to collinear orders' energies, with a classical Monte Carlo", "program": "The DFT code and UppASD 6.0.2", "known_error": "On oxides and fluorides with a U it was mostly too low, and came within a quarter of the measured ordering temperature for 7 of 9 in our first test but only 1 of 11 in a second, where it gave 0.1 to 2 times the measured one, and it was far too high for a ferromagnetic iodide."}, "notes": ["These values belong to the calculated collinear order, which may well not be the real one, and another order would have others.", "The couplings are from the energies of collinear orders, with the relaxed crystal held. 20 runs were made, in cells of up to 28 atoms. The k-meshes have 30 to 60 points.", "The model leaves out anisotropy, which can hold a collinear order against a small gain.", "The Curie–Weiss temperature is much rougher than an ordering temperature, and can have the wrong sign where couplings compete.", "A coupling's neighbours are the number of such pairs that an atom of its first site has, on average.", "With the same couplings, quantum spins S would have mean-field and Curie–Weiss temperatures (S + 1)/S times as large as these classical ones.", "With a U the couplings and magnons may still be too strong. Classical spins order too low, which can hide that in the temperature.", "The values leave out spin–orbit coupling.", "The remaining notes are on the crystal's structure and ground state.", "The gap in r²SCAN+U may be too narrow, but a U on Mo or W can also open a gap in a crystal that is really a metal.", "The magnetic orders were compared without spin–orbit coupling, which is strong on W, and can change which is lowest.", "r²SCAN+U can choose the wrong magnetic order, or give one to a crystal that really has none.", "A U can give moments to a compound with one d electron that really has none, as it does the metal SrVO₃, and VO₂, whose ions really pair."], "caution": "Some of these results are doubtful; see the notes after them.", "values": {"neel_temperature_K": null, "mean_field_temperature_K": null, "curie_weiss_temperature_K": 0.35, "model_keeps_the_order": false, "magnon_bandwidth_meV": null, "mean_spins_with_what_they_induce_μB": {"W": 1.0}, "chief_couplings": [{"pair": "W–W", "distance_Å": 3.6, "neighbours": 2, "spins": "half opposed", "J_meV": 0.4}, {"pair": "W–W", "distance_Å": 5.25, "neighbours": 4, "spins": "half opposed", "J_meV": 0.15}, {"pair": "W–W", "distance_Å": 5.25, "neighbours": 2, "spins": "parallel", "J_meV": 0.04}, {"pair": "W–W", "distance_Å": 5.25, "neighbours": 2, "spins": "parallel", "J_meV": -0.02}, {"pair": "W–W", "distance_Å": 6.24, "neighbours": 2, "spins": "parallel", "J_meV": 0.17}, {"pair": "W–W", "distance_Å": 7.2, "neighbours": 6, "spins": "67% opposed", "J_meV": -0.29}, {"pair": "W–W", "distance_Å": 7.31, "neighbours": 2, "spins": "opposed", "J_meV": 0.02}]}, "structure": {"cell": {"a": 8.444, "b": 6.241, "c": 7.198, "beta": 115.28}, "sites": [["Nb", "4e", 0, 0.4767, 0.25], ["W", "4a", 0, 0, 0], ["O", "4e", 0, 0.142, 0.25], ["O", "8f", 0.0183, 0.3141, 0.9512], ["O", "8f", 0.2438, 0.032, 0.633]], "relaxed_in": "r²SCAN+U (U = 3 eV on W)", "starting_structure": "a calculated one from the Alexandria database"}, "ground_state": {"method": "r²SCAN+U", "program": "dft", "energy_above_hull_meV_per_atom": 32, "magnetic_order": "antiferromagnetic"}, "notes_on_the_results": {"notes": ["They are fitted to E = −Σ J e·e over pairs of unit vectors, so a positive J favours parallel spins. There are 9 couplings, out to 7.3 Å, which take in those of longer bonds. Of the couplings, 1 is too small to tell from none, and taken as none. The fit misses the energies by 0.02 meV per spin, where those energies span 2.0 meV per spin. With only 7 of the couplings it misses by 0.02, so the others may be standing in for something else, and the results are rough. One of the orders lies 0.11 meV per spin below the calculated order.", "All of one atom's couplings add up to: W +0.87 meV. In such a sum each counts as positive where it favours this order. In the model, parallel spins lie 0.39 meV per spin above this order, with the structure held.", "Cooled in UppASD, the model ends in a spiral or canted state, 0.32 meV per spin below this order. That gain is 42.6% of the cooled state's energy. In that state the W–W pairs at 5.25 Å that are opposed in this order have a mean cosine of +1.00, and the W–W pairs at 7.20 Å that are parallel in this order have a mean cosine of −0.07.", "In a classical Monte Carlo (UppASD) the cooled state orders at 3.6 K, against 5.8 K in mean field. Since that state isn't the collinear order that was calculated, neither of its temperatures is given as a value.", "The remaining notes are on the crystal's structure and ground state.", "Two compounds that might be among its lowest competing phases, W₈O₂₁ (from the Materials Project, space group Pbam, with 116 atoms in its primitive cell) and W₂₅O₇₃ (from the Materials Project, space group P2/c, with 196 atoms in its primitive cell), went uncalculated, so the energy above the hull may be too low."]}, "run_times": {"this_property": ["r²SCAN+U single point, 18 runs (28 atoms, 30 k-points, spin-polarised): 10 to 40 s each on 16 vCPUs, summing to 6.9 min.", "r²SCAN+U single point, 2 runs (14 atoms, 60 k-points, spin-polarised): 10 to 33 s each on 4 vCPUs.", "UppASD, classical Heisenberg Monte Carlo temperature scan with the model's ground state (4 spins and 40 couplings per cell, supercells of some thousands of spins): 40 s on 16 vCPUs (AMD EPYC).", "Together these used 2.1 vCPU-hours."]}}